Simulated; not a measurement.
{"series": "Bilayers of one compound, trigonal prismatic (H), with a centre of inversion", "what_changes": "the compound", "about": "These values are gathered from the members' own records, and the series may have further members that aren't given here. A pair of members is compared in the methods that have both. The methods disagree on it if two put it in opposite orders, each by more than any stated margin, and it's otherwise too close to tell if one is within that margin. Signs are counted likewise. A percentage is null where the mean size is within the margin. Agreement between methods doesn't show that they're right.", "quantities": [{"quantity": "the barrier to sliding out of the lower hollow, in meV per cell"}, {"quantity": "the binding energy, in meV/Å²"}, {"quantity": "the spacing in the lower hollow, in Å", "methods_and_checks": ["Plane-wave PAW DFT in VASP, for free-standing layers with static nuclei, each in its method's own structure. Any values in HSE06 or the RPA are instead single points on the r²SCAN+rVV10 structures. Each layer's type of structure is assumed, and it may never have been made in that form. r²SCAN+rVV10's steps are 10% off measured ones in bilayers and 20% in thicker stacks, for BN and dichalcogenides. It puts MoS₂'s above those of WS₂, MoSe₂ and WSe₂, where the one study of all four puts it lowest. Barriers, binding energies and gaps weren't checked against measurements, and the one wall's width that was is 51% too large. "], "members": [{"member": "Two layers of MoS₂, antiparallel", "r²SCAN+rVV10": 3.124, "LDA": 2.923}, {"member": "Two layers of WS₂, antiparallel", "r²SCAN+rVV10": 3.137, "LDA": 2.947}, {"member": "MoSSe (Se–Mo–S from the bottom) on MoSSe (S–Mo–Se from the bottom), antiparallel", "r²SCAN+rVV10": 3.287, "LDA": 3.072}, {"member": "MoSSe (S–Mo–Se from the bottom) on MoSSe (Se–Mo–S from the bottom), antiparallel", "r²SCAN+rVV10": 3.108, "LDA": 2.914}, {"member": "WSSe (Se–W–S from the bottom) on WSSe (S–W–Se from the bottom), antiparallel", "r²SCAN+rVV10": 3.296, "LDA": 3.087}, {"member": "WSSe (S–W–Se from the bottom) on WSSe (Se–W–S from the bottom), antiparallel", "r²SCAN+rVV10": 3.121, "LDA": 2.938}, {"member": "Two layers of MoSe₂, antiparallel", "r²SCAN+rVV10": 3.257, "LDA": 3.046}, {"member": "Two layers of WSe₂, antiparallel", "r²SCAN+rVV10": 3.266, "LDA": 3.064}, {"member": "H-MoSTe (S–Mo–Te from the bottom) on H-MoSTe (Te–Mo–S from the bottom), antiparallel", "note": "In LDA a gap is under 0.15 eV, or closed. So small a gap is rough, since the k-mesh and the smearing can move it by a few hundredths of an eV or more. Its own record lists a doubt.", "r²SCAN+rVV10": 2.967, "LDA": 2.655}, {"member": "H-MoSTe (Te–Mo–S from the bottom) on H-MoSTe (S–Mo–Te from the bottom), antiparallel", "r²SCAN+rVV10": 3.628, "LDA": 3.376}, {"member": "H-WSTe (S–W–Te from the bottom) on H-WSTe (Te–W–S from the bottom), antiparallel", "r²SCAN+rVV10": 3.093, "LDA": 2.79}, {"member": "H-WSTe (Te–W–S from the bottom) on H-WSTe (S–W–Te from the bottom), antiparallel", "r²SCAN+rVV10": 3.619, "LDA": 3.369}, {"member": "H-MoSeTe (Se–Mo–Te from the bottom) on H-MoSeTe (Te–Mo–Se from the bottom), antiparallel", "r²SCAN+rVV10": 3.211, "LDA": 3.012}, {"member": "H-MoSeTe (Te–Mo–Se from the bottom) on H-MoSeTe (Se–Mo–Te from the bottom), antiparallel", "r²SCAN+rVV10": 3.587, "LDA": 3.339}, {"member": "H-WSeTe (Se–W–Te from the bottom) on H-WSeTe (Te–W–Se from the bottom), antiparallel", "r²SCAN+rVV10": 3.227, "LDA": 3.036}, {"member": "H-WSeTe (Te–W–Se from the bottom) on H-WSeTe (Se–W–Te from the bottom), antiparallel", "r²SCAN+rVV10": 3.588, "LDA": 3.337}, {"member": "Two layers of H-MoTe₂, antiparallel", "r²SCAN+rVV10": 3.527, "LDA": 3.28}, {"member": "Two layers of H-WTe₂, antiparallel", "r²SCAN+rVV10": 3.537, "LDA": 3.287}], "agreement": {"margin": 0.005, "all methods": {"on_each_member's_sign": {"agree": 18, "disagree": 0}, "on_each_pair's_order": {"agree": 150, "disagree": 0, "too_close_to_tell": 3}}, "LDA against r²SCAN+rVV10": {"on_each_member's_sign": {"agree": 18, "disagree": 0}, "on_each_pair's_order": {"agree": 151, "disagree": 0, "too_close_to_tell": 2}, "mean_difference": -0.228, "mean_absolute_difference_as_percent_of_the_mean_size": 6.9, "mean_absolute_difference_in_changes_between_members_as_percent_of_their_mean_size": 17.2}}}, {"quantity": "the gap in the hollow that is lower in r²SCAN+rVV10, in eV", "methods_and_checks": ["Plane-wave PAW DFT in VASP, for free-standing layers with static nuclei, each in its method's own structure. Any values in HSE06 or the RPA are instead single points on the r²SCAN+rVV10 structures. Each layer's type of structure is assumed, and it may never have been made in that form. r²SCAN+rVV10's steps are 10% off measured ones in bilayers and 20% in thicker stacks, for BN and dichalcogenides. It puts MoS₂'s above those of WS₂, MoSe₂ and WSe₂, where the one study of all four puts it lowest. Barriers, binding energies and gaps weren't checked against measurements, and the one wall's width that was is 51% too large. "], "members": [{"member": "Two layers of MoS₂, antiparallel", "r²SCAN+rVV10": 1.343, "LDA": 1.17, "HSE06": 1.757}, {"member": "Two layers of WS₂, antiparallel", "r²SCAN+rVV10": 1.55, "LDA": 1.32, "HSE06": 1.946}, {"member": "MoSSe (Se–Mo–S from the bottom) on MoSSe (S–Mo–Se from the bottom), antiparallel", "r²SCAN+rVV10": 1.415, "LDA": 1.223, "HSE06": 1.86}, {"member": "MoSSe (S–Mo–Se from the bottom) on MoSSe (Se–Mo–S from the bottom), antiparallel", "r²SCAN+rVV10": 1.088, "LDA": 0.847, "HSE06": 1.495}, {"member": "WSSe (Se–W–S from the bottom) on WSSe (S–W–Se from the bottom), antiparallel", "r²SCAN+rVV10": 1.564, "LDA": 1.362, "HSE06": 1.978}, {"member": "WSSe (S–W–Se from the bottom) on WSSe (Se–W–S from the bottom), antiparallel", "r²SCAN+rVV10": 1.314, "LDA": 1.02, "HSE06": 1.709}, {"member": "Two layers of MoSe₂, antiparallel", "r²SCAN+rVV10": 1.362, "LDA": 1.094, "HSE06": 1.784}, {"member": "Two layers of WSe₂, antiparallel", "r²SCAN+rVV10": 1.52, "LDA": 1.262, "HSE06": 1.928}, {"member": "H-MoSTe (S–Mo–Te from the bottom) on H-MoSTe (Te–Mo–S from the bottom), antiparallel", "note": "In LDA a gap is under 0.15 eV, or closed. So small a gap is rough, since the k-mesh and the smearing can move it by a few hundredths of an eV or more. Its own record lists a doubt.", "r²SCAN+rVV10": 0.336, "LDA": -0.104, "HSE06": 0.695}, {"member": "H-MoSTe (Te–Mo–S from the bottom) on H-MoSTe (S–Mo–Te from the bottom), antiparallel", "r²SCAN+rVV10": 0.993, "LDA": 0.905, "HSE06": 1.345}, {"member": "H-WSTe (S–W–Te from the bottom) on H-WSTe (Te–W–S from the bottom), antiparallel", "r²SCAN+rVV10": 0.676, "LDA": 0.397, "HSE06": 1.038}, {"member": "H-WSTe (Te–W–S from the bottom) on H-WSTe (S–W–Te from the bottom), antiparallel", "r²SCAN+rVV10": 1.156, "LDA": 1.051, "HSE06": 1.493}, {"member": "H-MoSeTe (Se–Mo–Te from the bottom) on H-MoSeTe (Te–Mo–Se from the bottom), antiparallel", "r²SCAN+rVV10": 0.827, "LDA": 0.539, "HSE06": 1.189}, {"member": "H-MoSeTe (Te–Mo–Se from the bottom) on H-MoSeTe (Se–Mo–Te from the bottom), antiparallel", "r²SCAN+rVV10": 1.249, "LDA": 1.067, "HSE06": 1.557}, {"member": "H-WSeTe (Se–W–Te from the bottom) on H-WSeTe (Te–W–Se from the bottom), antiparallel", "r²SCAN+rVV10": 1.027, "LDA": 0.735, "HSE06": 1.376}, {"member": "H-WSeTe (Te–W–Se from the bottom) on H-WSeTe (Se–W–Te from the bottom), antiparallel", "r²SCAN+rVV10": 1.329, "LDA": 1.137, "HSE06": 1.627}, {"member": "Two layers of H-MoTe₂, antiparallel", "r²SCAN+rVV10": 1.142, "LDA": 0.893, "HSE06": 1.454}, {"member": "Two layers of H-WTe₂, antiparallel", "r²SCAN+rVV10": 1.126, "LDA": 1.003, "HSE06": 1.419}]}]}